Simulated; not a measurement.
{"formula": "RbAu2F8", "space_group": "P-1", "property": "magnetic ground state among collinear orders", "method": {"name": "r²SCAN", "program": "dft", "known_error": "On oxides and halides that come out as metals without a U in our tests, it told rightly whether a magnet has a net moment or is an antiferromagnet in 25 of 44, and gave moments to 32 of 38 that have no magnetic order. Its competing phases and elements may have used any of our builds. Put on one zero, their energies agreed within 0.13 meV per atom in nine of ten, but about one magnetic run in fifty ended in another state."}, "notes": ["The moments are spins alone, and a site's is that within a sphere whose radius is about 0.4 of its atom's shortest bond.", "A label such as F1 counts that element's sites, in the structure's order.", "The values with spin–orbit coupling rest on a further run, with no atom moved and the spins started along c. All the others leave it out.", "Without a U, r²SCAN can turn an insulating oxide or halide with moments into a metal.", "r²SCAN can give a metal moments that are too large, or that the real one lacks, and can choose the wrong order."], "caution": "Some of these results are doubtful; see the notes after them.", "values": {"magnetic_order": "ferromagnetic", "kind_of_order_is_decided_in_this_method": false, "net_moment_μB_per_formula_unit": 1.0, "magnetisation_T": 0.067, "site_moments_μB": {"Au": 0.19, "F1": 0.04, "F2": 0.1, "F3": 0.07}, "spin_polarisation_at_fermi_level_percent": -99, "whole_band_gap_of_the_insulating_spin_eV": 2.83, "with_spin_orbit": {"sizes_of_spin_moments_μB": {"Au": 0.16}, "net_spin_moment_μB_per_formula_unit": 0.84}, "without_it_on_the_same_k_points": {"sizes_of_spin_moments_μB": {"Au": 0.19}, "net_spin_moment_μB_per_formula_unit": 1.0}, "list_of_orders": [{"order": "spins opposed in half of the Au–Au pairs at 4.05 Å and all at 4.63 Å", "energy_meV_per_magnetic_atom": -2.3}, {"order": "spins opposed in none of the Au–Au pairs at 4.05 Å and all at 4.63 Å", "energy_meV_per_magnetic_atom": -1.9}, {"order": "parallel spins", "energy_meV_per_magnetic_atom": 0}, {"order": "spins opposed in half of the Au–Au pairs at 4.05 Å and none at 4.63 Å", "energy_meV_per_magnetic_atom": 0.2}]}, "structure": {"cell": {"a": 4.532, "b": 6.545, "c": 6.589, "alpha": 63.62, "beta": 85.06, "gamma": 88.08}, "sites": [["Rb", "1a", 0, 0, 0], ["Au", "2i", 0.4227, 0.6963, 0.6372], ["F", "2i", 0.0866, 0.5027, 0.7755], ["F", "2i", 0.2401, 0.1041, 0.5079], ["F", "2i", 0.3796, 0.6887, 0.3512], ["F", "2i", 0.4617, 0.7338, 0.9067]], "relaxed_in": "r²SCAN", "starting_structure": "a calculated one from the Alexandria database"}, "ground_state": {"method": "r²SCAN", "program": "dft", "energy_above_hull_meV_per_atom": 55}, "notes_on_the_results": {"notes": ["By their coarse meshes of k-points, the list's energies can be several meV off.", "The polarisation is averaged over about 0.1 eV, and is negative since it favours the minority spin.", "The crystal's relaxation began in space group C2/m with 11 atoms in the primitive cell, and didn't keep that symmetry.", "The magnetic order is undecided, since the lowest states are too close to rank with confidence. One of them has opposed spins and no net moment, and the values are for another.", "This is the lowest state found from 13 collinear starts. The list's distances and energies, per Au, are from rougher runs with fewer k-points, on the structure to which parallel spins first relaxed. With the two compared states relaxed and with the full k-points, the best other state lies 0.4 meV per Au higher. The list leaves out further states, from +0.5 up.", "Parallel spins gain 15.8 meV per Au by a distortion that changes the crystal's symmetry, to which an opposed order led, and the comparison allows for that.", "It is a half-metal, with its gap in the majority spin.", "Spin–orbit coupling takes the ground state's density of states at the Fermi level from 0.24 to 0.35 per eV per atom."]}}